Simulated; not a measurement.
{"formula": "MgAu6Ge", "space_group": "P4/mmm", "property": "orbital make-up of the electronic states", "method": {"name": "r²SCAN, with Löwdin's projections of the states", "program": "our DFT code", "known_error": "In our tests on 61 crystals, our DFT code and VASP agreed within 0.05 eV on a centre and 1 point on a share nine times in ten, but another choice of orbitals often changes a share by 10 to 60% of itself, and typically moves a centre by 0.1 eV, or by 0.3 for an early metal's d and 0.7 for a metal's p."}, "notes": ["Our DFT code projects the states on free atoms' orbitals, made orthogonal by Löwdin's method, and our own script averages over energy, so counts and shares are approximate.", "A shell's centre is the mean energy of the middle 80% of its filled states, over all its element's atoms, and its marks are the means around their 10% and 90% points. Its count includes its share of the bonds, so a formally empty shell has one too.", "Energies are from the Fermi level, and states are counted down to −12 eV, or −17 for Ge 4s and Ge 4p. A shell may have gaps between its marks, so its centre is a mean and needn't be a level. Weight in a distant band can pull a mark far out, and the centre too.", "Densities of states are of both spins, and are converged to about 5%, except beside narrow peaks and in dips. Those at the Fermi level are averaged over about 0.1 eV, so beside a steep edge they take in its tail.", "These states are calculated without spin–orbit coupling, which would split Au 5d."], "caution": "Some of these results are doubtful; see the notes after them.", "structure": {"cell": {"a": 4.109, "c": 8.327}, "sites": [["Mg", "1a", 0, 0, 0], ["Au", "1c", 0.5, 0.5, 0], ["Au", "1d", 0.5, 0.5, 0.5], ["Au", "4i", 0, 0.5, 0.2448], ["Ge", "1b", 0, 0, 0.5]], "relaxed_in": "r²SCAN", "starting_structure": "a calculated one from the Alexandria database"}, "values": {"filled_shells": {"Au 5d": {"electrons_per_atom": 9.7, "centre_eV": -4.58, "lower_mark_eV": -6.3, "upper_mark_eV": -2.8}, "Ge 4s": {"electrons_per_atom": 1.8, "centre_eV": -7.99, "lower_mark_eV": -10.6, "upper_mark_eV": -1.9}, "Ge 4p": {"electrons_per_atom": 2.9, "centre_eV": -3.85, "lower_mark_eV": -7.2, "upper_mark_eV": -0.4}}, "states_at_the_fermi_level_per_eV_per_atom": 0.33, "mean_states_per_eV_per_atom_in_ranges_from_the_fermi_level": {"−1.5 to 0 eV": 0.35, "−0.3 to 0 eV": 0.35, "0 to 0.3 eV": 0.3, "0 to 1.5 eV": 0.28}, "shares_at_the_fermi_level_percent": {"Ge 4p": 25, "Au 5d": 23, "Ge 4s": 3, "the rest": 49}, "states_at_the_fermi_level_per_eV_per_atom_of_its_element": {"Au 5d": 0.1, "Ge 4s": 0.077, "Ge 4p": 0.67}}, "ground_state": {"method": "r²SCAN", "program": "our DFT code", "energy_above_hull_meV_per_atom": 102, "magnetic_order": "none"}, "notes_on_the_results": {"notes": ["Within 1.5 eV of the Fermi level the density of states, per eV and atom and averaged over about 0.1 eV, is highest (0.54) at −0.65 eV. It stays above half of that from −1.08 to +0.33 eV. Within 1.5 eV of the Fermi level it is lowest (0.14) at −1.45 eV.", "The rest of the states lies in shells that aren't named, such as most elements' outer s, or in no orbital, as between the atoms. At the Fermi level it is so large that the named shells are a poor description. Most metals' empty p shells aren't projected on, so their neighbours' counts and shares take in part of that weight."]}, "run_times": {"this_property": ["Our DFT code, r²SCAN single point with density of states (8 atoms, 405 k-points, 2,048-point k-mesh for the density of states): 17 s on 16 vCPUs (Intel Xeon)."]}}